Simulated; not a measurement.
{"formula": "CaAlO(BO3)", "space_group": "Ccc2", "property": "point defect", "of": {"defect": "Al on B's site"}, "method": {"name": "r²SCAN supercell at one k-point, searched from several starting structures in PBEsol, relaxed in VASP, given its energies by single points in our DFT code, corrected for its size, and set against HSE06's band edges", "program": "VASP 6.6.1 for the supercells' structures, with our DFT code for their energies, our DFT code for the band edges and the permittivity, and pydefect 0.10.1 for the correction", "known_error": "This sort of defect wasn't checked systematically, but donors' levels deeper than 0.1 eV were 0.4 eV from measured ones on average, and anion vacancies' 0.6 eV, and localised holes were up to 0.8 eV too deep; formation energies were 0.5 eV off for Schottky and Frenkel pairs, nearly all in halides, and a like calculation of neutral oxygen vacancies was 0.8 eV off. All those tests but the oxygen vacancies' had VASP's energies for the supercells, and not our DFT code's. The cells weren't relaxed again in our DFT code, which would usually change the energies only slightly. A capture's relaxation and emission peak are more sensitive to that."}, "notes": ["Charges from +2 to −2 were calculated, in a supercell of 84 atoms whose images lie 10.1 Å apart. There, at one mean-value k-point, away from Γ, VASP relaxed 17 defect structures with PBEsol, and then, with r²SCAN, the best at each charge that the defect held. A relaxation stops, often at its first step in the second functional, once it is predicted to gain under 4 meV more in the first or 8 meV in the second, and that gain is counted. One that runs out of steps may have up to 50 meV left. The size correction (after Kumagai and Oba) uses a static permittivity of 5.4 to 8.5 by axis.", "An electron that might trap itself beside it wasn't sought. Only the nearest neighbours are listed, so longer bonds may be left out. HSE06 often makes so wide a gap too narrow, by a few tenths of an eV or, in the widest, by over 2 eV, so levels may lie further from one edge or both than is given, and one just inside the true gap may be missed. The edges' error also passes into the formation energies of charged states, and of those with a shallow or localised carrier.", "The remaining notes are on the crystal's structure and ground state.", "The gap in r²SCAN is typically 20 to 30% too narrow, by our tests."], "caution": "Some of these results are doubtful; see the notes after them.", "structure": {"cell": {"a": 8.259, "b": 15.232, "c": 5.751}, "sites": [["Ca", "8d", 0.1426, 0.093, 0], ["Al", "8d", 0.0136, 0.294, 0.2713], ["B", "8d", 0.2368, 0.39, 0.5342], ["O", "8d", 0.0316, 0.2332, 0.018], ["O", "8d", 0.131, 0.0579, 0.5632], ["O", "8d", 0.1511, 0.3671, 0.7316], ["O", "8d", 0.1881, 0.3611, 0.3169]], "relaxed_in": "r²SCAN", "starting_structure": "a measured one from the Crystallography Open Database"}, "values": {"host_band_gap_eV": 6.59, "stable_charges": [1, 0, -1], "transition_levels": [{"charges": "+1/0", "above_valence_band_eV": 1.5, "below_conduction_band_eV": 5.09, "kind": "hole localised at the defect"}, {"charges": "0/-1", "above_valence_band_eV": 6.28, "below_conduction_band_eV": 0.3}], "formation_energy_with_fermi_level_at_valence_band_top_eV": {"+2": null, "+1": 0.16, "0": 1.65, "-1": 7.94, "-2": 14.62}, "formation_energy_with_fermi_level_in_mid_gap_eV": 1.65, "growth_for_these_energies": {"favours_the_defect": "most", "chemical_potentials_from_elements_at_0_K_eV": {"Al": -1.63, "B": -0.14}, "in_equilibrium_with": ["the phases into which the crystal would decompose, in its place", "solid Al₂O₃ from the Materials Project", "solid Ca₂B₂O₅ from the Materials Project", "solid Ca₃(BO₃)₂ from the Materials Project"]}, "opposite_growth": {"chemical_potentials_from_elements_at_0_K_eV": {"Al": -1.67, "B": -0.14}, "in_equilibrium_with": ["the phases into which the crystal would decompose, in its place", "solid Al₂O₃ from the Materials Project", "solid Ca₂B₂O₅ from the Materials Project", "solid CaB₂O₄ from the Materials Project"], "adds_to_formation_energy_eV": 0.04}, "unpaired_electrons": {"+1": 1, "0": 0, "-1": 1}, "capture_of_a_carrier": {"charge_before": 1, "captures": "electron", "zero_phonon_line_eV": 5.09, "relaxation_energy_eV": 1.39, "mean_phonon_energy_meV": 71, "huang_rhys_factor": 19.5, "classical_barrier_to_nonradiative_capture_eV": 2.47, "emission_peak_if_radiative_eV": 3.7, "emission_width_at_300_K_eV": 0.79}}, "ground_state": {"method": "r²SCAN", "program": "our DFT code", "energy_above_hull_meV_per_atom": 10, "magnetic_order": "none"}, "notes_on_the_results": {"notes": ["Aligned by the mean electrostatic potential, HSE06's valence-band top lies 0.84 eV below r²SCAN's, and its conduction-band bottom 0.30 eV above r²SCAN's, whose gap is 5.45 eV with the supercell's settings. Unless it is said below, a deep level stays put while those edges move, so its depth changes by that edge's shift.", "The formation energies and levels are from single points in our DFT code with r²SCAN, at the same k-point, on the structures that VASP relaxed: the perfect cell's and the defect's at charges of +2, +1, 0, −1 and −2, and also as the trapped hole distorts it. The elements' energies are our DFT code's too, as the chemical potentials are. The structures, the spins, the orbitals that decide which states count and the relaxation that follows a capture are VASP's. So are r²SCAN's own gap and band edges above, and the energy by which the perfect crystal traps a carrier, which therefore compares only roughly with the energies here.", "At the level (+1/0) the hole is localised on a single O (one with 2 Al and 1 Ca neighbours). Its energy is taken from the orbital that it empties, in the distorted cell with that orbital filled, since r²SCAN would spread it out, and moves with the valence-band top from r²SCAN to HSE06.", "At a charge of 0, it has 4 O at 1.70 to 1.92 Å, where B had 3 O at 1.38 Å, and lies 0.7 Å off the site. At a charge of −1, with one unpaired electron and 39% of the atoms' spin on one Al, it has 3 O at 1.74 Å, where B had 3 O at 1.38 Å, and lies 0.7 Å off the site. At a charge of +1 the defect has the localised hole. 60% of its orbital is on one O, with 33% in all on two more O nearby. The first O's 2 bonds to Al, of 1.73 Å, lengthen by 0.08 Å, and its bond to Ca, of 2.33 Å, lengthens by 0.12 Å.", "At a charge of +2 it or the atoms near it can rearrange, but the best such structure that was found didn't come out stable: it has 4 O at 1.67 to 1.80 Å, where B had 3 O at 1.38 Å, and lies 0.9 Å off the site, and one Al atom has moved 1.0 Å away from the defect's site, and two O have formed a bond of 1.57 Å.", "These energies put the crystal 10 meV per atom above its competing phases of other formulas, which is within the functional's error, so it is taken as level with them, which narrows the chemical potentials' range or fixes them.", "At a charge of +1 the defect can capture an electron from the conduction-band bottom, which frees 5.09 eV. The atoms then move, by 2.5 amu^½ Å in mass-weighted distance, and give 1.39 eV to phonons, so the emission peaks at 3.70 eV. Of that relaxation, 0.42 eV is the correction for the cell's size, mostly for the ions' polarisation beyond it. The motion and its forces are only those within the cell. By the forces that set off that motion, the phonons' mean energy is 71 meV, and so the Huang–Rhys factor is 19. That makes the band 0.74 eV wide at half its height in the cold, and 0.79 eV at 300 K. The two states' parabolas cross 2.5 eV up, which is the classical barrier to capture without light. Any error in HSE06's gap passes into these energies. Stiff modes rule the phonons' mean energy, so the Huang–Rhys factor is a lower bound. In our tests in GaN, this method's emission peaks were 0.15 to 0.9 eV too low.", "By this method a hole also traps itself in the perfect crystal, by 1.17 eV, so no more than the rest of its depth binds it to the defect.", "O₂ is taken as no richer than at 1000 K and 1 bar, and all else is at 0 K. The supercell's shape and volume were held, and the strain around this Al reaches its images, so the formation energies may be too high or too low.", "At one or more charges, the potentials at the distant atoms, on which the correction for the supercell's size is aligned, disagree among themselves. So that correction is unusually uncertain there, and the values that it's likeliest to spoil aren't given.", "With two or more holes, this defect may have a lower structure than the search found, since the atoms around it can then bond or move in more ways than were tried. So the values that this is likeliest to change aren't given, and the others are for the structures that were found."]}, "run_times": {"this_property": ["Our DFT code, r²SCAN single point, 8 runs: from 9 s (28 atoms, 24 k-points) to 2.1 min (84 atoms, 1 k-point, spin-polarised, charged cell) on 4 vCPUs, summing to 8.2 min.", "Our DFT code, HSE06 single point (28 atoms, 24 k-points): 47 s on 16 vCPUs (AMD EPYC).", "Our DFT code, r²SCAN single point with band energies, 2 runs (28 atoms, 48 k-points): 24 s (bands at 4 k-points) and 76 s (bands at 13 k-points) on 4 vCPUs.", "Our DFT code, r²SCAN DFPT Γ-point phonons, permittivity and Born charges with their ground state (28 atoms, 24 k-points, further k-points of its own for the field's response): 74 s on 16 vCPUs (AMD EPYC).", "pydefect, finite-size charge corrections, 24 runs: 2 to 6 s each on 4 vCPUs (AMD EPYC), summing to 64 s.", "Its runs, timed or not, include those on the perfect crystal, and any on an element, but not those behind its hull of competing phases."]}}